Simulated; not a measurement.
{"formula": "AuGeP", "space_group": "R3m", "property": "relaxed structure and formation energy", "method": {"name": "r²SCAN", "program": "dft", "known_error": "On compounds other than oxides and halides in our tests, it missed measured formation enthalpies by 0.06 eV per atom and volumes by 1.6% on average. Its competing phases and elements may have used any of our builds. Put on one zero, their energies agreed within 0.13 meV per atom in nine of ten, but about one magnetic run in fifty ended in another state."}, "notes": ["A learned potential took the relaxation's first steps, and DFT finished it. No distortion of lower symmetry was looked for, except any that an order of spins or orbitals brings, so the crystal may be unstable against one.", "The values with spin–orbit coupling rest on a further run, with no atom moved. All the others leave it out.", "The hull is built from a list of measured and predicted phases of these elements, in the same method. Most of those were relaxed by a learned potential and then loosely by DFT, which in a few left the potential's cell as it was.", "In our tests the cohesive energies of 22 transition metals missed by 0.4 eV per atom on average, and a compound carries its elements' errors in proportion.", "The formation energy is relative to fcc Au, diamond Ge and black P (measured enthalpies usually start from red P or else from white P, which lies higher).", "With spin–orbit coupling a gap in r²SCAN is usually too narrow, so it needn't be nearer the real one than the gap without."], "values": {"formation_energy_eV_per_atom": -0.129, "energy_above_hull_meV_per_atom": 52, "cohesive_energy_eV_per_atom": 3.69, "band_gap_eV": 0.97, "gap_is_direct": false, "least_direct_gap_eV": 1.49, "density_g_per_cm3": 7.63, "volume_Å3_per_atom": 21.8, "magnetic_order": "none", "formation_energy_with_spin_orbit_eV_per_atom": -0.119, "band_gap_with_spin_orbit_eV": 0.82, "least_direct_gap_with_spin_orbit_eV": 1.3, "dimensions_of_bonding": 3, "is_polar": true, "nearest_neighbours_Å": {"Au–P": 2.33, "Ge–P": 2.34}, "neighbours": {"Au": "1 P at 2.33 Å and 1 Ge at 2.42 Å (P–Au–Ge 180°)", "Ge": "3 P at 2.34 Å and 1 Au at 2.42 Å [GeP₃, with angles of 100°]", "P": "1 Au at 2.33 Å and 3 Ge at 2.34 Å [PAuGe₃ tetrahedron, angles 100 to 117°]"}, "shortest_distances_of_other_pairs_Å": {"Au–Au": 3.6, "Ge–Ge": 3.6}, "lowest_mixture_of_other_formulas": [{"formula": "AuP", "space_group": "Imma", "share_of_atoms": 0.667, "formation_energy_eV_per_atom": -0.157, "structure_is_from": "Alexandria"}, {"formula": "Ge", "share_of_atoms": 0.333}], "energy_above_that_mixture_meV_per_atom": -24}, "structure": {"cell": {"a": 3.599, "c": 17.493}, "sites": [["Au", "3a", 0, 0, 0], ["Ge", "3a", 0, 0, 0.1384], ["P", "3a", 0, 0, 0.8667]], "relaxed_in": "r²SCAN", "before_relaxation": {"source": "a guess, made by putting other elements into another crystal's structure, and relaxing or resizing it with learned potentials", "space_group": "R3m", "cell": {"a": 3.631, "c": 17.453}, "sites": [["Au", "3a", 0, 0, 0], ["Ge", "3a", 0, 0, 0.1386], ["P", "3a", 0, 0, 0.8667]]}}, "notes_on_the_results": {"notes": ["Through its 3 P, Ge shares corners with 6 Ge (Ge–P–Ge 100°). That count leaves out Au.", "The crystal lies 52 meV per atom above another structure of this formula, one from our own calculations in space group Cc. That structure has a formation energy of −0.181 eV per atom and 20.0 Å³ per atom, and is listed with 6 atoms in its primitive cell. On its own mesh of k-points, that structure's gap is 0.7 eV in r²SCAN (a full calculation, which looks between those k-points, may find it up to 1 eV narrower, or closed).", "The relaxed crystal is itself among the listed phases, one built by analogy with a form of AuSiP.", "No moments survive from a start with parallel spins.", "The band gap is indirect, from Γ to a point near k = (0, 0.43, 0.35). The least direct gap lies at a point near k = (0, 0.44, 0.32). Here k is in the reciprocal axes of the conventional cell.", "At its size, the gap in r²SCAN is typically 20 to 40% too narrow, by our tests, and can be under half the real one."]}, "run_times": {"relaxation_and_ground_state": ["The learned potential PET-MAD, first guess at the structure, which DFT may not use (3 atoms): 10 s on 4 vCPUs (AMD EPYC).", "r²SCAN single point, 3 runs (3 atoms): from 4 s (108 k-points) to 7 s (784 k-points) on 4 vCPUs (AMD EPYC), summing to 17 s.", "r²SCAN relaxation (3 atoms, 196 k-points, 5 steps): 7 s on 4 vCPUs (AMD EPYC).", "r²SCAN single point with band energies, 2 runs (3 atoms, 196 k-points): 4 s (bands at 26 k-points) and 7 s (bands at 99 k-points) on 4 vCPUs (AMD EPYC).", "r²SCAN+SOC single point with band energies, 2 runs (3 atoms, 108 k-points): 5 s (with a search for the band edges over many further k-points) and 6 s (bands at 10 k-points) on 4 vCPUs (AMD EPYC).", "Together these used 3.7 vCPU-minutes."]}}